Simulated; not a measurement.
{"material": "amorphous Ga₂O₃", "defect": "Ca in place of Ga", "method": "These results are calculated by density functional theory, in the hybrid HSE06 unless a key names another functional. The film is modelled by 6 periodic cells, with no surface, which were chosen from 8 for a low energy and a wide gap. First the learned potential PET-MAD-S 1.6 quenched them from the melt at about 50 K/ps, with springs to keep hot anions from pairing. r²SCAN then aged each by keeping whichever of over 100 local disturbances lowered it, and r²SCAN+rVV10 relaxed it to zero stress. Plain r²SCAN then relaxed its atoms once more. Each site is a random Ga atom of a cell. The film only relaxes about the defect, and isn't melted or annealed with it, so an impurity that was there during growth may be bonded otherwise. Our plane-wave PAW DFT code relaxed each charge at fixed volume and spin, first in r²SCAN (500 eV) from distorted starts and from the neighbouring charges' structures, and then in HSE06 (450 eV) from the best of those, at the k-point (¼, ¼, ¼), with Γ too for the band edges. Spin–orbit coupling and zero-point motion are left out. Charged cells have Kumagai and Oba's correction, and vertical levels that of Gake et al., both in our own code, with the film's dielectric constants from perturbation theory in r²SCAN, at Γ in one to three of its cells.", "known_error": "In our tests, mostly on vacancies, H and main-group guests in oxides and nitrides, a site's thermodynamic level in HSE06 moved by 0.05 eV in VASP at the same structures (root mean square), by 0.2 in a cell four times as large, and by 0.2 with 60% more starts, which moved a mean of six sites by 0.1. Most hardly moved, and a few by 1 eV or more. Those starts moved HSE06's vertical levels by 0.4 eV, and formation energies in both HSE06 and r²SCAN by 0.2, apart from two sites in Si₃N₄. Where we compared them, HSE06's gaps of such cells lay from about 1.5 eV under measured ones (SiO₂ and AlN) to about 1 over (Nb₂O₅), so whether a level near an edge is in a real film's gap isn't settled.", "check_against_measurements": "In HSE06, eleven vertical levels in amorphous oxides were 0.9 eV from measured absorption, photoemission and detrapping energies (root mean square), which misses our bar of 0.6, though an absorption also has the attraction that these leave out. The error in a change was 1.2 eV, against 2.1 for predicting none. HSE06's thermodynamic levels in two silicate glasses failed against redox potentials in melts: under 80% of pairs were in order, and changes were worse than predicting none. A melt compensates each charge and these cells don't, and the errors follow the defect's charge, by about 1 eV for each unit.", "definitions": "A level is the Fermi level at which two relaxed charges are equal in energy, whatever barrier lies between them. A vertical level keeps the atoms of its first charge, and has no attraction between electron and hole. Each method's edges are its own highest filled and lowest empty levels of the same cell with nothing added. They can be tail states, and they and the film's own traps can lie on the miscoordinated atoms that a fast quench leaves. U is the level at which a charge gains an electron less that at which it loses one. It is given only at sites where every carrier is on or beside the defect, and the spin on the Ca changes in both steps with no bond between anions made or broken, so its mean needn't be the difference of the mean levels. A carrier counts as spread if under about half of it lies in a sphere of 15 atoms' volume. So small a cell can't hold a shallow, hydrogen-like state. A state with no unpaired electron is spin-restricted. Each method has its own state of each charge, which is the lowest that it found, except that one with a spread carrier has to be 0.7 eV lower to count, and one with a carrier trapped elsewhere 0.5 eV. Charges that weren't tried can be lower, as the film itself can trap further carriers. A bond is any contact within 0.45 Å of the covalent radii's sum that no third atom bridges at over 80°. Formation energies have the Fermi level at the method's own valence edge, and exchange atoms with fcc Ca and α-Ga. They leave out what the glass itself gained, where undoing the defect shows a gain. If the Ca held all the change, its formal valence would be the charge plus 3. An atom's spin or share is that in its Voronoi cell.", "charges_tried": ["0", "−1"], "site": "4 of 6", "place_angstrom": [7.8, 3.69, 4.24], "bonds_of_the_Ga_that_was_there_in_r2scan": "O at 1.89, O at 1.94, O at 1.98, O at 2.00, O at 2.06, O at 2.27 Å", "the_host_cells_atoms_by_number_of_bonds_in_r2scan": {"Ga": {"4": 15, "5": 23, "6": 4}, "O": {"3": 53, "4": 10}}, "structure_before_relaxing_made_from_the_r2scan_host": {"lattice_angstrom": [[10.569, -0.073, -0.268], [-0.071, 10.594, 0.08], [-0.266, 0.076, 10.57]], "positions_angstrom": {"Ga1": [5.75, 8.42, 4.75], "Ga2": [0.6, 3.63, 4.98], "Ga3": [1.84, 9.27, 3.07], "Ga4": [3.6, 7.51, 6.93], "Ga5": [6.19, 9.57, 7.2], "Ga6": [1.08, 9.78, 0.24], "Ga7": [9.38, 9.26, 2.07], "Ga8": [5.06, 2.81, 3.34], "Ga9": [3.12, 1.49, 0.92], "Ga10": [7.86, 6.61, 6.37], "Ga11": [5.91, 2.19, 6.37], "Ga12": [7.28, 0.48, 4.23], "Ga13": [10.01, 6.97, 4.43], "Ga14": [1.47, 3.83, 9.96], "Ga15": [7.93, 7.07, 0.19], "Ga16": [5.35, 0.47, 9.79], "Ga17": [3.54, 5.74, 9.87], "Ga18": [9.54, 4.31, 1.7], "Ga19": [6.12, 4.52, 1.06], "Ga20": [9.98, 2.07, 9.99], "Ga21": [9.15, 9.82, 6.56], "Ga22": [0.94, 1.61, 7.55], "Ga23": [0.95, 8.21, 8.66], "Ga24": [3.84, 2.69, 8.31], "Ga25": [8.58, 10.05, 9.67], "Ga26": [7.16, 2.46, 9.34], "Ga27": [0.76, 6.53, 0.89], "Ga28": [4.34, 7.13, 2.34], "Ga29": [9.33, 5.62, 9.03], "Ga30": [4.71, 10.16, 2.38], "Ga31": [2.49, 4.43, 2.23], "Ga32": [7.83, 1.65, 1.48], "Ga33": [2.11, 6.01, 4.49], "Ga34": [7.45, 6.41, 3.06], "Ga35": [10.12, 1.03, 3.78], "Ga36": [4.97, 4.96, 5.73], "Ga37": [6.31, 5.44, 8.51], "Ga38": [8.95, 3.47, 7.28], "Ga39": [2.84, 1.27, 5.24], "Ga40": [1.12, 9.18, 5.79], "Ga41": [4.0, 8.6, 9.93], "O42": [0.43, -0.04, 6.88], "O43": [8.92, 7.64, 2.99], "O44": [-0.41, 0.32, 0.46], "O45": [7.54, 6.81, 8.97], "O46": [5.89, 4.25, 4.35], "O47": [6.12, 6.02, 6.78], "O48": [4.56, 4.07, 2.01], "O49": [2.29, 5.37, 0.38], "O50": [9.59, 3.0, 3.75], "O51": [5.73, 6.98, 3.63], "O52": [3.86, 1.63, 9.93], "O53": [7.19, 0.71, 10.33], "O54": [4.38, 1.34, 2.3], "O55": [2.17, 10.56, 1.52], "O56": [2.04, 2.95, 1.13], "O57": [0.43, 5.53, 5.16], "O58": [4.7, 8.76, 6.19], "O59": [2.31, 4.08, 4.12], "O60": [7.86, 4.58, 2.51], "O61": [4.3, 7.1, 0.54], "O62": [6.68, 6.37, 1.3], "O63": [6.91, 2.1, 3.29], "O64": [10.26, 9.3, 9.02], "O65": [3.53, 6.12, 5.72], "O66": [3.68, 8.76, 2.95], "O67": [2.22, 9.07, 9.74], "O68": [0.75, 8.31, 1.51], "O69": [6.37, 0.44, 5.93], "O70": [5.17, 9.58, 8.74], "O71": [8.52, 0.3, 2.54], "O72": [7.92, 9.82, 7.95], "O73": [8.43, 8.77, 0.51], "O74": [5.74, 1.76, 8.3], "O75": [0.14, 10.06, 3.44], "O76": [9.33, 5.82, 0.39], "O77": [2.75, 1.69, 7.1], "O78": [1.07, 1.89, 9.39], "O79": [8.8, 1.91, 8.52], "O80": [5.22, 4.94, 9.88], "O81": [4.89, 3.67, 7.04], "O82": [0.3, 6.75, 9.53], "O83": [6.77, 2.88, 0.52], "O84": [4.49, 2.01, 4.93], "O85": [3.97, 7.07, 8.64], "O86": [7.25, 8.35, 5.93], "O87": [0.05, 3.09, 6.8], "O88": [1.87, 8.08, 7.09], "O89": [2.86, 4.19, 8.85], "O90": [5.04, 9.78, 0.63], "O91": [2.44, 10.11, 4.85], "O92": [8.91, 0.4, 5.08], "O93": [0.57, 5.19, 2.26], "O94": [6.11, 9.78, 3.55], "O95": [9.38, 2.64, 0.97], "O96": [9.92, 8.24, 5.85], "O97": [7.6, 4.12, 8.68], "O98": [9.11, 5.48, 7.18], "O99": [8.26, 5.86, 4.7], "O100": [1.15, 1.82, 4.69], "O101": [10.25, 3.99, 9.39], "O102": [7.62, 3.04, 6.01], "O103": [1.25, 7.81, 4.33], "O104": [2.91, 6.18, 2.83], "Ca105": [7.8, 3.69, 4.24]}}, "gap_in_hse06_ev": 3.67, "gap_in_r2scan_ev": 2.52, "levels": [{"charges": "0/−1", "above_valence_edge_in_hse06_ev": 0.79, "below_conduction_edge_in_hse06_ev": 2.88, "above_valence_edge_in_r2scan_ev": 0.08, "notes_on_hse06": ["Here the spin changes on the atoms beside the Ca, and hardly on the Ca itself."]}], "vertical_levels": [{"from_charge": "0", "to_charge": "−1", "above_valence_edge_in_hse06_ev": 2.54, "below_conduction_edge_in_hse06_ev": 1.14}], "states_in_hse06": [{"charge": "0", "unpaired_electrons": 1, "carriers": "on or beside the defect", "lowest_of_the_charges_tried_at_fermi_levels": "below 0.79 eV", "formation_energy_in_r2scan_ev": -0.21, "bonds_of_the_added_Ca": "O at 2.23, O at 2.25, O at 2.27, O at 2.29, O at 2.30, O at 2.40 Å", "atoms_with_most_spin": [{"atom": "O102", "spin": 0.8, "from_the_added_atom_angstrom": 2.3, "bonds": "Ga at 1.98, Ga at 2.05, Ca at 2.27 Å"}, {"atom": "O97", "spin": 0.18, "from_the_added_atom_angstrom": 4.1, "bonds": "Ga at 1.84, Ga at 1.84, Ga at 1.98 Å"}], "other_minima": [{"uncorrected_energy_over_this_in_hse06_ev": -0.15, "unpaired_electrons": 1, "carriers": "some trapped elsewhere in the film"}, {"uncorrected_energy_over_this_in_hse06_ev": -0.13, "unpaired_electrons": 1, "carriers": "some trapped elsewhere in the film"}], "unpaired_electrons_tried_in_either_method": [1], "starts": {"HSE06": 3, "r²SCAN": 10}, "largest_force_ev_per_angstrom": 0.017, "relaxed_positions_of_atoms_that_moved_over_0.15_angstrom": {"Ga11": [5.77, 2.09, 6.43], "Ga18": [9.62, 4.17, 1.87], "Ga20": [10.04, 1.93, 10.12], "Ga29": [9.43, 5.86, 8.96], "Ga38": [9.19, 3.51, 7.61], "O46": [5.77, 4.18, 4.48], "O50": [9.86, 2.96, 3.49], "O60": [7.9, 4.66, 2.38], "O76": [9.44, 5.94, 0.3], "O79": [8.87, 1.85, 8.67], "O82": [0.45, 6.84, 9.48], "O92": [8.91, 0.56, 5.06], "O97": [7.51, 4.02, 8.53], "O99": [8.27, 6.07, 4.68], "O101": [10.22, 4.12, 9.17], "O102": [7.58, 2.87, 6.5], "Ca105": [7.97, 3.8, 4.46]}}, {"charge": "−1", "unpaired_electrons": 0, "lowest_of_the_charges_tried_at_fermi_levels": "above 0.79 eV", "formation_energy_in_r2scan_ev": -0.13, "correction_included_in_hse06_ev": 0.11, "bonds_of_the_added_Ca": "O at 2.13, O at 2.25, O at 2.25, O at 2.30, O at 2.32, O at 2.39 Å", "unpaired_electrons_tried_in_either_method": [0], "starts": {"HSE06": 2, "r²SCAN": 8}, "largest_force_ev_per_angstrom": 0.034, "relaxed_positions_of_atoms_that_moved_over_0.15_angstrom": {"Ga18": [9.6, 4.19, 1.81], "O46": [5.73, 4.26, 4.39], "O50": [9.85, 2.95, 3.46], "O60": [7.87, 4.67, 2.34], "O99": [8.26, 6.09, 4.67], "O102": [7.56, 2.92, 6.32], "Ca105": [7.94, 3.81, 4.42]}}]}